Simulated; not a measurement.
{"formula": "Ca2ZnGe2O7", "space_group": "P-42_1m", "property": "Bader charges", "method": {"name": "r²SCAN, with Bader's analysis of the density", "program": "our DFT code", "known_error": "In our tests on over 100 crystals, our DFT code's and VASP's mean charges of an element differed by 0.01 e in the median, and by about 0.3 e at most, in perchlorates, where our DFT code's match a calculation with all the electrons."}, "notes": ["A Bader charge is not an oxidation state: in a salt it's usually smaller, and in an alloy it also counts how the atoms share the space.", "Our own script averages the atoms' charges, and gives any maximum of the density on a bond between two like atoms of a non-metal or metalloid to those atoms.", "The remaining notes are on the crystal's structure and ground state.", "The gap in r²SCAN is typically 20 to 30% too narrow, by our tests."], "structure": {"cell": {"a": 7.959, "c": 5.155}, "sites": [["Ca", "4e", 0.1661, 0.6661, 0.4917], ["Zn", "2a", 0, 0, 0], ["Ge", "4e", 0.3549, 0.8549, 0.0568], ["O", "2c", 0, 0.5, 0.7985], ["O", "4e", 0.3604, 0.8604, 0.7234], ["O", "8f", 0.0864, 0.1732, 0.7747]], "relaxed_in": "r²SCAN", "starting_structure": "a measured one from the Crystallography Open Database"}, "values": {"mean_charges_e": {"Ca": 1.66, "Zn": 1.32, "Ge": 2.39, "O": -1.35}, "mean_basin_volumes_Å3": {"Ca": 12.8, "Zn": 10.1, "Ge": 8.3, "O": 15.9}}, "ground_state": {"method": "r²SCAN", "program": "our DFT code", "energy_above_hull_meV_per_atom": 29, "magnetic_order": "none"}, "run_times": {"this_property": ["Our DFT code, r²SCAN single point with Bader charges (24 atoms, 175 k-points): 33 s on 4 vCPUs (AMD EPYC)."]}}